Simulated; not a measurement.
{"formula": "MgSnAs2", "space_group": "I-42d", "property": "point defect", "of": {"defect": "Mg vacancy"}, "method": {"name": "r²SCAN+rVV10 supercell at one k-point, searched from several starting structures in PBEsol, corrected for its size, and set against HSE06's band edges", "program": "VASP 6.6.1, with our DFT code for the band edges and the permittivity, and pydefect 0.10.1 for the correction", "known_error": "This sort of defect wasn't checked systematically, but donors' levels deeper than 0.1 eV were 0.4 eV from measured ones on average, and anion vacancies' 0.6 eV; formation energies were 0.5 eV off for Schottky and Frenkel pairs, nearly all in halides, and a like calculation of neutral oxygen vacancies was 0.8 eV off."}, "notes": ["Charges from +2 to −2 were calculated, in a supercell of 48 atoms whose images lie 11.3 Å apart. There, at one mean-value k-point, away from Γ, VASP relaxed 27 defect structures with PBEsol, and then, with r²SCAN+rVV10, the best at each charge that the defect held. A relaxation stops, often at its first step in the second functional, once it is predicted to gain under 4 meV more in the first or 8 meV in the second, and that gain is counted. One that runs out of steps may have up to 50 meV left. The size correction (after Kumagai and Oba) uses a static permittivity of 11.7 to 12.5 by axis.", "At a charge of 0 or above, the vacancy's holes can bond the anions around it in many ways. So further starting structures brought those anions together, or moved one towards the empty site. The most promising new structures, if any, were also relaxed in r²SCAN+rVV10, and count where it finds them clearly lower. A still lower one isn't ruled out."], "caution": "Some of these results are doubtful; see the notes after them.", "structure": {"cell": {"a": 6.072, "c": 11.871}, "sites": [["Mg", "4a", 0, 0, 0], ["Sn", "4b", 0, 0, 0.5], ["As", "8d", 0.2499, 0.25, 0.125]], "relaxed_in": "r²SCAN+rVV10", "starting_structure": "a calculated one from the Materials Project"}, "values": {"host_band_gap_eV": 1.3, "stable_charges": [2, 1, 0, -2], "further_charges_may_be_stable": true, "transition_levels": [{"charges": "+2/+1", "above_valence_band_eV": 0.31, "below_conduction_band_eV": 0.99}, {"charges": "+1/0", "above_valence_band_eV": 0.45, "below_conduction_band_eV": 0.85}, {"charges": "0/-2", "above_valence_band_eV": 0.51, "below_conduction_band_eV": 0.79}], "formation_energy_with_fermi_level_at_valence_band_top_eV": {"+2": 1.5, "+1": 1.81, "0": 2.26, "-1": 2.82, "-2": 3.28}, "formation_energy_with_fermi_level_in_mid_gap_eV": 1.98, "growth_for_these_energies": {"favours_the_defect": "most", "chemical_potentials_from_elements_at_0_K_eV": {"Mg": -1.39}, "in_equilibrium_with": ["solid MgAs₄ from the Materials Project", "solid SnAs (structure by analogy)"]}, "opposite_growth": {"chemical_potentials_from_elements_at_0_K_eV": {"Mg": -1.15}, "in_equilibrium_with": ["elemental Sn", "solid Mg₃As₂ from the Materials Project"], "adds_to_formation_energy_eV": 0.24}, "unpaired_electrons": {"+2": 0, "+1": 1, "0": 0, "-2": 0}, "capture_of_a_carrier": {"charge_before": 0, "captures": "electron", "zero_phonon_line_eV": 0.74, "relaxation_energy_eV": 1.0, "mean_phonon_energy_meV": null, "huang_rhys_factor": null, "classical_barrier_to_nonradiative_capture_eV": null, "emission_peak_if_radiative_eV": null, "emission_width_at_300_K_eV": null}}, "ground_state": {"method": "r²SCAN+rVV10", "program": "our DFT code", "energy_above_hull_meV_per_atom": 0, "magnetic_order": "none"}, "notes_on_the_results": {"notes": ["Aligned by the mean electrostatic potential, HSE06's valence-band top lies 0.18 eV below r²SCAN+rVV10's, and its conduction-band bottom 0.12 eV above r²SCAN+rVV10's, whose gap is 1.00 eV with the supercell's settings. These values leave out spin–orbit coupling, which narrows the ground state's gap by 0.07 eV. Unless it is said below, a deep level stays put while those edges move, so its depth changes by that edge's shift.", "The level (0/−2) takes more than one electron at once, but there the charge −1 lies 0.05 eV higher, so near that a negative U isn't shown.", "At a charge of −2, its 4 nearest As (at first 2.61 Å away) move about 0.3 Å inwards. At a charge of 0, one As atom nearby moves 2.5 Å, into the empty site, and then has 3 As at 2.51 to 2.54 Å. At a charge of +1, with one unpaired electron and 64% of the atoms' spin on two Sn and two As, one As atom nearby moves 2.5 Å, into the empty site, and then has 3 As at 2.50 to 2.55 Å. At a charge of +2, one As atom nearby moves 2.5 Å, into the empty site, and then has 3 As at 2.50 to 2.55 Å.", "At a charge of 0 the defect can capture an electron from the conduction-band bottom, which frees 0.74 eV. The atoms then rearrange, by 21.3 amu^½ Å in mass-weighted distance, and give 1.00 eV to phonons, which is more than that, so it gives off no light. An atom moves by 1.5 Å or more, so that distance is too long if a like site lies nearer. By the forces that set off that motion, the phonons' mean energy is 7 meV, and so the Huang–Rhys factor is 140. The two states' parabolas cross 0.02 eV up, which is the classical barrier to capture without light. Any error in HSE06's gap passes into these energies. This capture is at the level (0/−1), 0.56 eV above the valence-band top and 0.74 eV below the conduction-band bottom. That isn't among the levels above, since the state at a charge of −1 misses being stable by 0.05 eV where it comes nearest. In that state, with one unpaired electron and 43% of the atoms' spin on two As, its 4 nearest As (at first 2.61 Å away) move about 0.3 Å inwards. One pair of parabolas doesn't describe so long a move, so the phonons' energy, the Huang–Rhys factor and the barrier can't be trusted. In our tests in GaN, this method's emission peaks were 0.15 to 0.9 eV too low.", "With the Fermi level at the valence-band top, Sn on Mg's site and a distant vacancy of Sn together cost 0.7 eV less, so there this vacancy may turn into such a pair.", "The charge +1 is stable by only 0.07 eV, which is within this method's error, so it may not be stable at all. At a charge of 0, +1 and +2 it has in effect become As on Mg's site beside a vacancy of As. No barrier to that change was calculated, so a plain vacancy may persist, with other levels. Only the nearest neighbours are listed, so longer bonds may be left out.", "The remaining notes are on the crystal's structure and ground state.", "At its size, the gap in r²SCAN+rVV10 is typically 20 to 40% too narrow, by our tests, and can be under half the real one."]}, "run_times": {"this_property": ["Our DFT code, r²SCAN single point, 2 runs (8 atoms): 5 s (75 k-points) and 12 s (200 k-points) on 4 vCPUs.", "Our DFT code, r²SCAN single point with band energies, 3 runs (8 atoms): from 8 s (5×5×5 k-mesh, bands at 4 k-points) to 23 s (75 k-points, bands at 49 k-points) on 4 vCPUs, summing to 48 s.", "Our DFT code, HSE06 single point with band energies (8 atoms, 75 k-points, bands at 2 k-points): 52 s on 16 vCPUs (AMD EPYC).", "Our DFT code, r²SCAN DFPT Γ-point phonons, permittivity and Born charges with their ground state (8 atoms, 5×5×5 k-mesh, 9×9×9 k-mesh for the density and further k-points of its own for the field's response): 73 s on 16 vCPUs (AMD EPYC).", "pydefect, finite-size charge corrections, 25 runs: 2 s each on 4 vCPUs, summing to 50 s.", "Its runs, timed or not, include those on the perfect crystal, and any on an element, but not those behind its hull of competing phases."]}}